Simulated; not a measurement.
{"formula": "ScCo3B2", "space_group": "P6/mmm", "property": "relaxed structure and formation energy", "method": {"name": "r²SCAN", "program": "dft", "known_error": "On magnetic metals in our tests, it missed measured formation enthalpies by 0.08 eV per atom and volumes by 2% on average."}, "notes": ["A learned potential took the relaxation's first steps, and DFT finished it. No distortion of lower symmetry was looked for, except any that an order of spins or orbitals brings, so the crystal may be unstable against one.", "The hull is built from a list of measured and predicted phases of these elements, in the same method. Most of those were relaxed by a learned potential and then loosely by DFT, which in a few left the potential's cell as it was.", "In our tests the cohesive energies of 22 transition metals missed by 0.4 eV per atom on average, and a compound carries its elements' errors in proportion.", "The states at the Fermi level are averaged over about 0.1 eV.", "Our list of phases has no other structure of this formula, so none was compared.", "r²SCAN puts the magnetic metals Cr, Fe and Co too low in energy beside many of their compounds, so one that has been made can seem unstable, most of all where that element is among its competing phases. In our tests, the formation energies of CoSb, Co₂P, Zr₂Co, HfCo₂, FeGe, FeSi and Cr₃Si lay about 0.1 to 0.2 eV per atom above measured ones, but those of Pt's alloys with Cr or Fe (CrPt₃, FePt, FePt₃ and Fe₃Pt) lay about as far below.", "r²SCAN can give a metal moments that are too large, or that the real one lacks, and can choose the wrong order."], "structure": {"cell": {"a": 4.917, "c": 2.892}, "sites": [["Sc", "1a", 0, 0, 0], ["Co", "3g", 0.5, 0, 0.5], ["B", "2c", "1/3", "2/3", 0]], "relaxed_in": "r²SCAN", "before_relaxation": {"source": "a measured one from the Crystallography Open Database", "space_group": "P6/mmm", "cell": {"a": 4.864, "c": 2.997}, "sites": [["Sc", "1a", 0, 0, 0], ["Co", "3g", 0.5, 0, 0.5], ["B", "2c", "1/3", "2/3", 0]]}}, "values": {"formation_energy_eV_per_atom": -0.461, "energy_above_hull_meV_per_atom": 7, "cohesive_energy_eV_per_atom": 5.56, "band_gap_eV": 0.0, "states_at_fermi_level_per_eV_per_atom": 0.33, "unenhanced_sommerfeld_coefficient_mJ_per_K2_per_mol_of_atoms": 0.77, "density_g_per_cm3": 6.67, "volume_Å3_per_atom": 10.09, "magnetic_order": "antiferromagnetic", "kind_of_order_is_decided_in_this_method": true, "net_moment_μB_per_formula_unit": 0.0, "dimensions_of_bonding": 3, "is_polar": false, "nearest_neighbours_Å": {"Co–B": 2.03, "Sc–B": 2.84}, "neighbours": {"Sc": "6 B at 2.84 Å, 12 Co at 2.85 Å and 2 Sc at 2.89 Å", "Co": "4 B at 2.03 Å, 4 Co at 2.46 Å and 4 Sc at 2.85 Å", "B": "6 Co at 2.03 Å and 3 Sc at 2.84 Å"}, "lowest_mixture_of_other_formulas": [{"formula": "ScCo2B2", "space_group": "I4/mmm", "share_of_atoms": 0.833, "formation_energy_eV_per_atom": -0.562, "structure_is_by_analogy": true}, {"formula": "Co", "share_of_atoms": 0.167}], "energy_above_that_mixture_meV_per_atom": 7}, "measured": ["Measured at an unlisted temperature: a = 4.864 Å and c = 2.997 Å (Monatshefte für Chemie 104, 1623, 1973; COD 1510622). The relaxed volume is 1.4% smaller.", "Measured: volume 10.23 Å³/atom (diffraction).", "Measured: volume 10.27 Å³/atom (diffraction)."], "notes_on_the_results": {"notes": ["The formation energy is relative to hcp Sc (ferromagnetic in r²SCAN, unlike the real metal; the moments lower it by about 40 meV per atom), ferromagnetic fcc Co (lower in r²SCAN than its usual form) and α-rhombohedral B.", "The relaxed crystal is itself among the listed phases, one from the Materials Project, and the Materials Project or the COD lists a sample in its space group."]}, "run_times": {"relaxation_and_ground_state": ["r²SCAN single point, 7 runs: from 2 s (6 atoms, 896 k-points, light settings) to 21 s (6 atoms, 896 k-points, spin-polarised, light settings) on 4 vCPUs (AMD EPYC), summing to 72 s.", "r²SCAN single point, 5 runs (12 atoms, spin-polarised): from 13 s (448 k-points, light settings) to 21 s (850 k-points) on 16 vCPUs (AMD EPYC), summing to 82 s.", "r²SCAN relaxation, 2 runs (spin-polarised): 23 s (6 atoms, 832 k-points, 9 steps) and 3.0 min (12 atoms, 850 k-points, 5 steps) on 16 vCPUs (AMD EPYC).", "r²SCAN single point with band energies (12 atoms, 850 k-points, bands at 327 k-points, spin-polarised): 45 s on 16 vCPUs (AMD EPYC).", "Together these used 93 vCPU-minutes."]}}